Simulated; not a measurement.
{"formula": "CaYSn2", "space_group": "Pmc2_1", "property": "optical response and colour of a metal", "method": {"name": "r²SCAN", "program": "dft", "known_error": "In our tests on 21 metals, its reflectance near 633 nm missed the measured one by 4 percentage points in the median, but by 19 to 28 in copper, TiN and AuAl₂, and in an earlier test by 38 in VN."}, "notes": ["The spectrum is that of independent particles, without local fields or spin–orbit coupling. The free electrons' damping isn't calculated, but taken as 0.1 eV. The transitions between bands are smeared by 0.1 eV, and their lifetimes, which would smooth peaks and dips, are left out.", "A reflectance is a flat surface's at normal incidence, and the colour is that of its mirror reflection in daylight. They and ε are means over polarisations. The film is free-standing and has that mean ε, and the sunlight is AM1.5G. The sphere is far smaller than the wavelength, and a value for a range is a mean over photon energy.", "The lowest plasmon is taken as the first energy at which ε₁ rises through zero with an ε₂ under 2, or under 5 if that zero is sharp. The strongest peak of energy loss can lie far higher. Over 8 eV ε₁ often grazes zero, so the plasmon can be many eV wide, and another zero could have counted. Its energy hasn't been tested against measurement."], "values": {"unscreened_plasma_energy_of_free_electrons_eV": 3.11, "least_unscreened_plasma_energy_over_polarisations_eV": 2.04, "polarisation_of_plasmon_and_onset": "along a", "lowest_plasmon_eV": 12.9, "interband_onset_eV": null, "reflectance_percent": {"450 nm": 47, "550 nm": 44, "633 nm": 43, "650 nm": 43}, "permittivity_at_633_nm": {"ε1": 7.9, "ε2": 15}, "interband_ε2": {"0.5 eV": 17, "0.75 eV": 18, "1 eV": 20, "1.25 eV": 12, "1.5 eV": 10, "2 eV": 15, "3 eV": 15, "5 eV": 7.8}, "colour_CIELAB": {"L*": 72, "a*": 0, "b*": -3, "C*": 3}, "sunlight_absorbed_by_an_opaque_piece_percent": 53, "daylight_through_a_10_nm_film_percent": 29, "width_of_hyperbolic_range_eV": 0.0, "absorption_of_a_small_sphere_in_water_um2_per_um3": {"400 to 700 nm": 13, "700 to 1350 nm": 7.5}, "mean_interband_ε2_from_800_to_2500_nm": 16}, "structure": {"cell": {"a": 4.272, "b": 6.194, "c": 8.657}, "sites": [["Ca", "2a", 0, 0.1227, 0], ["Y", "2b", 0.5, 0.3681, 0.3625], ["Sn", "2a", 0, 0.4118, 0.6356], ["Sn", "2b", 0.5, 0.1123, 0.7245]], "relaxed_in": "r²SCAN", "starting_structure": "a calculated one from the Alexandria database"}, "ground_state": {"method": "r²SCAN", "program": "dft", "energy_above_hull_meV_per_atom": 59, "magnetic_order": "none"}, "notes_on_the_results": {"notes": ["The free electrons' plasma energy is 3.11 eV (4.5 along a, 2.2 along b and 2.0 along c). The plasmon is given for light polarised along a, where the crystal conducts best. That polarisation's ε₁ first rises through zero at 1.21 eV, but with an ε₂ of 8.4 that is too damped to count as a plasmon. The lowest zero that is sharp, or has little loss, is the plasmon at 12.90 eV.", "Up to 8 eV, the mean ε₂ of the transitions between bands has local peaks of 22 at 0.9 eV and 16 at 2.8 eV. For light polarised along a, the ε₂ of the transitions between bands is already over 1 at 0.3 eV, the lowest energy that is looked at, so no onset is given. A clear window, in which it stays under 1 just above the plasmon, is looked for only where the plasmon lies under 5 eV.", "At 633 nm, depending on the polarisation, it reflects 48% along a, 39% along b and 42% along c, a contrast of 9 points.", "Between 0.5 and 5 eV, a small sphere of it in water absorbs with its most prominent peak at 1.24 eV, where its cross-section for each volume is 8.7 μm² per μm³ and ε is 0.67 + 8.3i for the polarisation that absorbs most. By 5 eV that cross-section has risen further, to 67. The sphere's plasmon needs ε₁ near −3.5 and a small ε₂.", "From 2.95 eV to 4.07 eV, ε₁ is negative for one polarisation and positive for another, and that is the widest of several such stretches. But to count as hyperbolic it has to be larger in size than ε₂ in both, and no such range is 0.05 eV wide. Within that stretch it comes nearest at 3.17 eV, where ε is −1.6 + 13i along a, −2.6 + 14i along b and 2.5 + 13i along c."]}, "run_times": {"this_property": ["r²SCAN single point with independent-particle optics (8 atoms, 280 k-points, 140-point k-mesh for the optics, 135 bands, k·p interpolation between the k-points): 2.1 min on 4 vCPUs (Intel Xeon)."]}}